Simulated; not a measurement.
{"formula": "NbVFe", "space_group": "Imma", "property": "orbital make-up of the electronic states", "method": {"name": "r²SCAN, with Löwdin's projections of the states", "program": "our DFT code", "known_error": "In our tests on 61 crystals, our DFT code and VASP agreed within 0.05 eV on a centre and 1 point on a share nine times in ten, but another choice of orbitals often changes a share by 10 to 60% of itself, and typically moves a centre by 0.1 eV, or by 0.3 for an early metal's d and 0.7 for a metal's p."}, "notes": ["Our DFT code projects the states on free atoms' orbitals, made orthogonal by Löwdin's method, and our own script averages over energy, so counts and shares are approximate.", "A shell's centre is the mean energy of the middle 80% of its filled states, over all its element's atoms, and its marks are the means around their 10% and 90% points. Its count includes its share of the bonds, so a formally empty shell has one too.", "Energies are from the Fermi level, and states are counted down to −12 eV, or −17 for Nb 4d and V 3d. A shell may have gaps between its marks, so its centre is a mean and needn't be a level. Weight in a distant band can pull a mark far out, and the centre too.", "Densities of states are of both spins, and are converged to about 5%, except beside narrow peaks and in dips. Those at the Fermi level are averaged over about 0.1 eV, so beside a steep edge they take in its tail.", "The rest of the states lies in shells that aren't named, such as most elements' outer s, or in no orbital, as between the atoms. Most metals' empty p shells aren't projected on, so their neighbours' counts and shares take in part of that weight.", "The remaining notes are on the crystal's structure and ground state.", "r²SCAN puts the magnetic metals Cr, Fe and Co too low in energy beside many of their compounds, so one that has been made can seem unstable, most of all where that element is among its competing phases.", "r²SCAN can give a metal moments that are too large, or that the real one lacks, and can choose the wrong order."], "caution": "The crystal's structure or ground state is in some doubt; see the notes after the results.", "structure": {"cell": {"a": 4.965, "b": 4.939, "c": 6.965}, "sites": [["Nb", "4e", 0, 0.25, 0.6257], ["V", "4c", 0.25, 0.25, 0.25], ["Fe", "4a", 0, 0, 0]], "relaxed_in": "r²SCAN", "starting_structure": "a calculated one from the Alexandria database"}, "values": {"filled_shells": {"Nb 4d": {"electrons_per_atom": 4.3, "centre_eV": -2.04, "lower_mark_eV": -4.1, "upper_mark_eV": -0.5}, "V 3d": {"electrons_per_atom": 3.9, "centre_eV": -1.88, "lower_mark_eV": -3.8, "upper_mark_eV": -0.5}, "Fe 3d": {"electrons_per_atom": 6.7, "centre_eV": -2.6, "lower_mark_eV": -4.1, "upper_mark_eV": -0.9}}, "states_at_the_fermi_level_per_eV_per_atom": 0.8, "mean_states_per_eV_per_atom_in_ranges_from_the_fermi_level": {"−1.5 to 0 eV": 1.15, "−0.3 to 0 eV": 0.86, "0 to 0.3 eV": 0.86, "0 to 1.5 eV": 1.08}, "shares_at_the_fermi_level_percent": {"V 3d": 35, "Nb 4d": 31, "Fe 3d": 25, "the rest": 9}, "states_at_the_fermi_level_per_eV_per_atom_of_its_element": {"Nb 4d": 0.75, "V 3d": 0.83, "Fe 3d": 0.6}}, "ground_state": {"method": "r²SCAN", "program": "our DFT code", "energy_above_hull_meV_per_atom": 18, "magnetic_order": "ferrimagnetic", "kind_of_order_is_decided_in_this_method": false}, "notes_on_the_results": {"notes": ["Within 1.5 eV of the Fermi level the density of states, per eV and atom and averaged over about 0.1 eV, is highest (2.08) at the lower end of that range. Within 1.5 eV of the Fermi level it is lowest (0.75) at −0.45 eV.", "The remaining notes are on the crystal's structure and ground state.", "Another structure of this formula, one built by analogy with a form of NbVNi, in space group Amm2, lies 12 meV per atom below the crystal.", "The magnetic order is undecided, since the lowest states are too close to rank with confidence."]}, "run_times": {"this_property": ["Our DFT code, r²SCAN single point with density of states (6 atoms, 10×10×10 k-mesh, 19×19×19 k-mesh for the density of states, spin-polarised): 60 s on 16 vCPUs (AMD EPYC)."]}}